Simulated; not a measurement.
{"formula": "ZrPd4Au7", "space_group": "P-1", "property": "plasma frequency and Fermi velocity", "method": {"name": "r²SCAN", "program": "The DFT code and BoltzTraP2 26.3.1", "known_error": "In our tests on 28 metals, its plasma frequencies missed the measured ones by 13% in the median and were mostly too high, most of all in the magnets Fe and FeSn, at 1.7 and 2.6 times the measured."}, "notes": ["BoltzTraP2 interpolated the bands from 4371 irreducible k-points. The sums over the Fermi surface are at 300 K, without spin–orbit coupling. The plasma frequency is Drude's, unscreened. All electrons are taken to have one mean free path λ, which isn't calculated. Correlations that make electrons heavier are left out."], "values": {"plasma_frequency_eV": 4.09, "rms_fermi_velocity_1e5_m_per_s": 5.46, "resistivity_times_mean_free_path_1e-16_ohm_m2": 17.4, "lowest_plasma_frequency_eV": 3.73, "highest_plasma_frequency_eV": 4.59, "resistivity_times_mean_free_path_along_best_axis_1e-16_ohm_m2": 14.1, "resistivity_times_mean_free_path_along_worst_axis_1e-16_ohm_m2": 20.8}, "structure": {"cell": {"a": 5.79, "b": 6.376, "c": 6.464, "alpha": 95.61, "beta": 116.51, "gamma": 103.4}, "sites": [["Zr", "1a", 0, 0, 0], ["Pd", "2i", 0.2468, 0.3289, 0.8389], ["Pd", "2i", 0.4898, 0.3225, 0.3289], ["Au", "1d", 0.5, 0, 0], ["Au", "2i", 0.0017, 0.338, 0.335], ["Au", "2i", 0.2456, 0.9984, 0.4968], ["Au", "2i", 0.2597, 0.6628, 0.1695]], "relaxed_in": "r²SCAN", "starting_structure": "a calculated one from the Alexandria database"}, "ground_state": {"method": "r²SCAN", "program": "dft", "energy_above_hull_meV_per_atom": 45, "magnetic_order": "none"}, "notes_on_the_results": {"notes": ["The plasma frequency is 4.59 eV at 16° from [110], 3.89 at 11° from [101] and 3.73 at 17° from [011], with a root mean square of 4.09. On their own k-mesh, these sums have 0.36 states per eV and atom at the Fermi level.", "The resistivity times λ is 14.1 × 10⁻¹⁶ Ω m² at 10° from [110], 18.6 at 8° from [101] and 20.8 at 15° from [011], with a harmonic mean of 17.4."]}, "run_times": {"this_property": ["r²SCAN single point with band energies, 12 runs (12 atoms, 240 k-points): from 23 s (bands at 190 k-points) to 63 s (bands at 874 k-points) on 16 vCPUs, summing to 6.7 min.", "BoltzTraP2, band interpolation and Boltzmann transport, 3 runs (12 atoms, 5 bands): from 5 s (190 irreducible k-points) to 15 s (1,516 irreducible k-points) on 4 vCPUs (AMD EPYC), summing to 27 s.", "BoltzTraP2, band interpolation and Boltzmann transport (12 atoms, 5 bands, 4,371 irreducible k-points): 47 s on 32 vCPUs (AMD EPYC).", "Together these used 2.2 vCPU-hours."]}}